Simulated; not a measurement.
{"formula": "Li3Mg2ReO6", "space_group": "C2/m", "property": "electric field gradients and quadrupole couplings", "method": {"name": "r²SCAN", "program": "dft", "known_error": "In our tests on 74 crystals, none a known magnet or with a U, 83 quadrupole couplings lay typically 10% from the measured ones, but small ones can be far off, and in four salts with nearly degenerate d orbitals Fe's Mössbauer splittings were mostly 1.6 to 3 times too large."}, "notes": ["The gradients are for atoms at rest. Vzz is the tensor's principal value of largest size. A coupling is the size of eQVzz/h, for the isotope's tabulated quadrupole moment Q (Stone, IAEA, INDC(NDS)-0833, 2021). A site's number counts its element's sites in the structure's order. The gradients are calculated with harder PAW data than usual, which can change the gradients at elements other than Re by about a tenth.", "Spin–orbit coupling is left out, which can move the gradients at and beside Re. In our tests it moved some heavy elements' by next to nothing, and Bi's in Bi₂Se₃ by over half.", "The remaining notes are on the crystal's structure and ground state.", "The magnetic orders were compared without spin–orbit coupling, which is strong on Re, and can change which is lowest.", "r²SCAN can choose the wrong magnetic order, or give one to a crystal that really has none."], "caution": "Some of these results are doubtful; see the notes after them.", "structure": {"cell": {"a": 5.146, "b": 8.949, "c": 5.109, "beta": 109.6}, "sites": [["Li", "2a", 0, 0, 0], ["Li", "4g", 0, 0.3293, 0], ["Mg", "4h", 0, 0.1679, 0.5], ["Re", "2d", 0, 0.5, 0.5], ["O", "4i", 0.2589, 0, 0.7251], ["O", "8j", 0.2371, 0.3396, 0.7321]], "relaxed_in": "r²SCAN", "starting_structure": "a calculated one from the Open Quantum Materials Database"}, "values": {"sites": {"Li1": {"Vzz_1e21_V_per_m2": 0.102, "asymmetry": 0.84, "isotope": "7Li", "quadrupole_coupling_size_MHz": 0.099, "highest_NQR_line_MHz": 0.055}, "Li2": {"Vzz_1e21_V_per_m2": 0.056, "asymmetry": 0.87, "isotope": "7Li", "quadrupole_coupling_size_MHz": 0.054, "highest_NQR_line_MHz": 0.03}, "Mg": {"Vzz_1e21_V_per_m2": 0.36, "asymmetry": 0.4, "isotope": "25Mg", "quadrupole_coupling_size_MHz": 1.75, "highest_NQR_line_MHz": 0.511}, "Re": {"Vzz_1e21_V_per_m2": -18.0, "asymmetry": 0.43, "Vzz_axis": "towards a neighbouring O", "isotope": "187Re", "quadrupole_coupling_size_MHz": 846, "highest_NQR_line_MHz": 245}, "O1": {"Vzz_1e21_V_per_m2": -3.52, "asymmetry": 0.56, "isotope": "17O", "quadrupole_coupling_size_MHz": 2.18, "highest_NQR_line_MHz": 0.62}, "O2": {"Vzz_1e21_V_per_m2": 5.19, "asymmetry": 0.13, "isotope": "17O", "quadrupole_coupling_size_MHz": 3.21, "highest_NQR_line_MHz": 0.961}}}, "ground_state": {"method": "r²SCAN", "program": "dft", "energy_above_hull_meV_per_atom": 47, "magnetic_order": "antiferromagnetic"}, "notes_on_the_results": {"notes": ["By Löwdin's projections, Re's d orbitals hold 4.87 electrons, and dxy + dx²−y² − (dxz + dyz)/2 − dz² is −0.50, with z along the axis of Vzz. These counts move charge from anions to cations, so they compare only between sites with like neighbours, and to about 0.03 electron. A positive imbalance makes Vzz more positive, but uneven p orbitals, which aren't counted, often outweigh it.", "The gradients are those of the magnetic state, whose order, uneven filling of the orbitals or slight distortion can give a site a gradient or an asymmetry that the structure's symmetry forbids. Where it makes a site's atoms differ, the largest is given. Vzz runs from −3.48 to +5.19 at O2. An NQR line leaves out the hyperfine field of that order, which would split it.", "Where the asymmetry is near 1, Vzz's sign and axis say little.", "The remaining notes are on the crystal's structure and ground state.", "In its magnetic order, a distortion strains the crystal by up to 0.7% and shifts atoms by up to 0.05 Å, which is averaged out in the structure that is given.", "Without a U, the gap in r²SCAN of a compound with moments on an open d shell can be several times too narrow."]}, "run_times": {"this_property": ["r²SCAN single point with electric field gradients (24 atoms, 192 k-points, spin-polarised, 800 eV cutoff): 87 s on 16 vCPUs (Intel Xeon).", "r²SCAN single point (24 atoms, 192 k-points, spin-polarised): 43 s on 16 vCPUs (Intel Xeon).", "Together these used 35 vCPU-minutes."]}}